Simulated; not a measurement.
{"material": "ZrO2 with Yb on 6.25% of the cation sites and compensating vacancies on 1.56% of the O sites, stress-free", "series": ["ZrO2 with 2 X on cation sites and 1 anion vacancy, in a cell of 32 formula units, stress-free: the element X changes", "Fluorite oxides with 2 Yb on cation sites and 1 anion vacancy, in a cell of 32 formula units, stress-free: the host changes", "ZrO2 with 2n Yb on cation sites and n anion vacancies, in a cell of 32 formula units, stress-free: the number n changes"], "method": "Plane-wave PAW DFT in our DFT code, with static nuclei, in a neutral periodic cell of 32 formula units, Zr30Yb2O63. Structures were searched with the learned potential PET-MAD, which also proposed the steps, and relaxed on r²SCAN+rVV10's forces at the k-point (¼, ¼, ¼). Values in r²SCAN, PBEsol and LDA are each relaxed again in that functional, on its own lattice, and HSE06's are single points on the r²SCAN+rVV10 structures. Energies, gaps and charges are taken on four k-points that include Γ, after a search for lower electronic states, which also tries spin in the main method, and in the others if the gap is narrow. A gap is between the last filled and the first empty level there, a defect's included. The smooth cutoff is centred at 570 eV, or 510 eV in HSE06. The cell's edges are free and its angles held, but for the monoclinic phase's own. The polar phase's long axis is a, its polar and spacer layers alternate along b, and its polar axis is c. Space groups are those of the pure oxides. Each phase was tested for a plateau by relaxing its atoms further, towards 0.001 eV/Å, and then its cell if they moved, and any fall of over 0.5 meV per formula unit was kept. The cations are in one fixed quasi-random arrangement. The 4f shell of Yb is held in the core. Coordinations are Hoppe's effective ones, with their weighted bond lengths. PET-MAD tried each compensating vacancy or guest anion on each site in turn, separately in each stress-free phase. The search for the tetragonal phase leans against forms in which Hf and Zr lose their eighth bond, and of two searches for a sevenfold phase, one that keeps it whole is preferred to one that half collapses. Two cells' levels are lined up by the mean electrostatic potential at their O atoms. There is no vibrational, surface or interface energy.", "known_errors": ["The checks against measurements give mean differences, for r²SCAN+rVV10 unless another method is named. Our marks were set beforehand. A value's is in brackets, and changes between compositions or stresses have to be within 50% of their size, with 80% going the right way.", "The polar phase's lattice constants, against measured ones of HfO2 with Ce, Y or Zr and of ZrO2: 0.6% off on 16 values (mark 1%). This met our marks.", "The HSE06 gap, against a film of Hf0.5Zr0.5O2: 6% too high on 1 value (mark 10%). This met our marks.", "The tetragonal phase's energy over the monoclinic's at 0 K, against the heats of that change in hot HfO2 and ZrO2: 28% too high on 2 values (mark 30%); the change is 98% off. This missed our marks.", "Whether the dopants with which one lab found a high remanent polarisation (Y, La, Sr, Ba, Nd, Sm and Er) favour polar over monoclinic HfO2, at 6.25%, more than those with a low one (Al, Ga, In, Mg, Co and Ni): 42 of 42 pairs go the right way. This met our marks. The order within either group wasn't tested.", "Which way HfO2's phases move with more Y, Sr, Ba, Mg or Ce, against experiment: 5 of 6 go the right way. This met our marks. The wrong one is Mg's.", "Other dopants weren't checked, nor the effects of vacancies or strain.", "VASP's r²SCAN+rVV10 differs by 6% on 23 energies (of 36 meV per formula unit on average).", "In undoped crystals, on 33 energies (of 47 meV per formula unit on average), the differences from the RPA are 6% for r²SCAN+rVV10, 33% for r²SCAN, 13% for PBEsol, 35% for LDA and 50% for HSE06.", "A doped cell's stress-free phases are searched twice, the second time harder. So a lower form may remain.", "Another quasi-random arrangement of the dopants changed 84 energies between phases by 24% on average, and 28 meV per formula unit at most."], "energy_over_the_polar_phase_meV_per_formula_unit": {"monoclinic (P2₁/c)": {"r²SCAN+rVV10": -28.5, "r²SCAN": -44.0, "PBEsol": -45.8, "LDA": -33.0, "HSE06": -55.5, "methods_agree_on_the_sign": "yes"}, "antipolar orthorhombic (Pbca)": {"r²SCAN+rVV10": -9.6, "r²SCAN": -6.0, "PBEsol": -7.3, "LDA": -9.0, "HSE06": -3.4, "methods_agree_on_the_sign": "yes"}, "tetragonal (P4₂/nmc)": {"r²SCAN+rVV10": -0.9, "r²SCAN": 5.9, "PBEsol": -0.1, "LDA": -20.1, "HSE06": 6.3, "methods_agree_on_the_sign": "no"}}, "lowest_of_these": {"r²SCAN+rVV10": "monoclinic", "r²SCAN": "monoclinic", "PBEsol": "monoclinic", "LDA": "monoclinic", "HSE06": "monoclinic"}, "r²SCAN+rVV10_over_the_polar_phase_in_two_other_quasi_random_arrangements_searched_once_meV_per_formula_unit": [{"monoclinic": -32.3, "antipolar": -12.5, "tetragonal": -4.8}, {"monoclinic": -29.3, "antipolar": -10.6, "tetragonal": -3.1}], "changes": {"from": "ZrO2, stress-free", "the monoclinic (P2₁/c) phase's energy over the polar phase's, in meV per formula unit": {"r²SCAN+rVV10": 5.7, "r²SCAN": 6.4, "PBEsol": 6.9, "LDA": 6.5, "HSE06": 7.2, "methods_agree_on_the_sign": "yes"}, "the antipolar orthorhombic (Pbca) phase's energy over the polar phase's, in meV per formula unit": {"r²SCAN+rVV10": 4.2, "r²SCAN": 4.0, "PBEsol": 3.9, "LDA": 4.2, "HSE06": 4.0, "methods_agree_on_the_sign": "yes"}, "the tetragonal (P4₂/nmc) phase's energy over the polar phase's, in meV per formula unit": {"r²SCAN+rVV10": -27.7, "r²SCAN": -24.5, "PBEsol": -26.1, "LDA": -30.2, "HSE06": -25.4, "methods_agree_on_the_sign": "yes"}, "the polar phase's gap, in eV": {"r²SCAN+rVV10": -0.67, "r²SCAN": -0.59, "PBEsol": -0.53, "LDA": -0.59, "HSE06": -0.68, "methods_agree_on_the_sign": "yes"}, "the polar phase's last filled and first empty levels, in eV": {"HSE06": [0.01, -0.66]}}, "phases": {"polar orthorhombic (Pca2₁)": {"search": "PET-MAD relaxed 91 starts, of which 91 kept this phase, and r²SCAN+rVV10 refined 17.", "r²SCAN+rVV10": {"a_b_c_A": [5.276, 5.072, 5.107], "volume_per_cation_site_A3": 34.17, "by_element": {"Yb": {"coordination": 6.4, "bond_A": 2.231, "bader_charge_e": 2.2}, "Zr": {"coordination": 6.7, "bond_A": 2.144, "bader_charge_e": 2.69}, "O": {"coordination": 3.4, "bond_A": 2.147, "bader_charge_e": -1.35}}, "mean_anion_shifts_from_fluorite_A": {"tetragonal_along_a": 0.345, "polar_along_c": 0.27, "antipolar_along_c": 0.263}, "rms_shift_from_the_pure_phase_A": 0.09}, "r²SCAN": {"a_b_c_A": [5.291, 5.084, 5.121]}, "PBEsol": {"a_b_c_A": [5.262, 5.063, 5.095]}, "LDA": {"a_b_c_A": [5.217, 5.028, 5.055]}, "gap_eV": {"r²SCAN+rVV10": 3.73, "r²SCAN": 3.81, "PBEsol": 3.34, "LDA": 3.31, "HSE06": 4.84}, "lowest_sites_found": [{"what": "anion vacancy", "bonded_sites": ["Yb", "Zr", "Zr"], "nearest_dopant_A": 2.0}]}, "monoclinic (P2₁/c)": {"search": "PET-MAD relaxed 91 starts, of which 90 kept this phase, and r²SCAN+rVV10 refined 13.", "r²SCAN+rVV10": {"a_b_c_A": [5.304, 5.146, 5.238], "angles_deg": [90.0, 90.0, 99.1], "volume_per_cation_site_A3": 35.29, "by_element": {"Yb": {"coordination": 6.3, "bond_A": 2.216, "bader_charge_e": 2.19}, "Zr": {"coordination": 6.6, "bond_A": 2.141, "bader_charge_e": 2.68}, "O": {"coordination": 3.4, "bond_A": 2.145, "bader_charge_e": -1.35}}}, "r²SCAN": {"a_b_c_A": [5.339, 5.17, 5.235], "angles_deg": [90.0, 90.0, 99.4]}, "PBEsol": {"a_b_c_A": [5.307, 5.145, 5.219], "angles_deg": [90.0, 90.0, 99.6]}, "LDA": {"a_b_c_A": [5.253, 5.103, 5.188], "angles_deg": [90.0, 90.0, 99.5]}, "gap_eV": {"r²SCAN+rVV10": 3.92, "r²SCAN": 3.97, "PBEsol": 3.49, "LDA": 3.45, "HSE06": 5.02}, "last_filled_and_first_empty_levels'_shifts_from_the_polar_phase_eV": {"HSE06": [-0.01, 0.16]}, "lowest_sites_found": [{"what": "anion vacancy", "bonded_sites": ["Yb", "Zr", "Zr"], "nearest_dopant_A": 2.1}]}, "antipolar orthorhombic (Pbca)": {"search": "PET-MAD relaxed 91 starts, of which 91 kept this phase, and r²SCAN+rVV10 refined 12.", "r²SCAN+rVV10": {"a_b_c_A": [5.267, 5.045, 5.108], "volume_per_cation_site_A3": 33.93, "by_element": {"Yb": {"coordination": 6.4, "bond_A": 2.23, "bader_charge_e": 2.2}, "Zr": {"coordination": 6.7, "bond_A": 2.147, "bader_charge_e": 2.69}, "O": {"coordination": 3.4, "bond_A": 2.149, "bader_charge_e": -1.35}}}, "r²SCAN": {"a_b_c_A": [5.277, 5.058, 5.122]}, "PBEsol": {"a_b_c_A": [5.255, 5.035, 5.096]}, "LDA": {"a_b_c_A": [5.216, 4.999, 5.055]}, "gap_eV": {"r²SCAN+rVV10": 3.81, "r²SCAN": 3.89, "PBEsol": 3.41, "LDA": 3.38, "HSE06": 4.92}, "last_filled_and_first_empty_levels'_shifts_from_the_polar_phase_eV": {"HSE06": [-0.11, -0.03]}, "lowest_sites_found": [{"what": "anion vacancy", "bonded_sites": ["Yb", "Zr", "Zr"], "nearest_dopant_A": 2.0}]}, "tetragonal (P4₂/nmc)": {"search": "PET-MAD relaxed 91 starts, of which 91 kept this phase, and r²SCAN+rVV10 refined 10.", "r²SCAN+rVV10": {"a_b_c_A": [5.178, 5.093, 5.098], "volume_per_cation_site_A3": 33.61, "by_element": {"Yb": {"coordination": 7.6, "bond_A": 2.292, "bader_charge_e": 2.24}, "Zr": {"coordination": 6.8, "bond_A": 2.159, "bader_charge_e": 2.69}, "O": {"coordination": 3.5, "bond_A": 2.166, "bader_charge_e": -1.35}}, "rms_shift_from_the_pure_phase_A": 0.11, "share_of_Hf_and_Zr_with_eight_bonds_of_those_that_vacancies_allow": 0.99}, "r²SCAN": {"a_b_c_A": [5.203, 5.104, 5.109]}, "PBEsol": {"a_b_c_A": [5.157, 5.08, 5.085]}, "LDA": {"a_b_c_A": [5.093, 5.041, 5.047]}, "gap_eV": {"r²SCAN+rVV10": 4.5, "r²SCAN": 4.54, "PBEsol": 3.92, "LDA": 3.86, "HSE06": 5.62}, "last_filled_and_first_empty_levels'_shifts_from_the_polar_phase_eV": {"HSE06": [-0.12, 0.66]}, "lowest_sites_found": [{"what": "anion vacancy", "bonded_sites": ["Zr", "Zr", "Zr", "Zr"], "nearest_dopant_A": 4.0}]}, "non-polar orthorhombic (Pbcn)": {"search": "PET-MAD relaxed 163 starts, of which 101 kept this phase, and r²SCAN+rVV10 refined 16.", "not_found": "In r²SCAN+rVV10 it relaxed to a structure nearer to the tetragonal phase. It ended 0.10 Å rms from the pure tetragonal phase, with 0 atoms over 0.7 Å from its sites, and 5% of the way to the antipolar phase. That end lies at +0.8 meV per formula unit from the polar phase."}}, "r²SCAN+rVV10_structure_of_the_polar_phase": {"cell_A": [[10.552, 0.0, 0.0], [0.0, 10.145, 0.0], [0.0, 0.0, 10.214]], "fractional_positions": {"Yb": "0.0131 0.0056 0.0024; 0.2315 0.5184 0.2592", "Zr": "0.0152 0.0090 0.4979; 0.9841 0.2435 0.2488; 0.9826 0.2414 0.7500; 0.0163 0.5083 0.0005; 0.0144 0.5086 0.5026; 0.9843 0.7426 0.2490; 0.9836 0.7407 0.7510; 0.2349 0.0118 0.2522; 0.2323 0.0053 0.7460; 0.2584 0.2321 0.9827; 0.2640 0.2413 0.5012; 0.2343 0.5083 0.7492; 0.2643 0.7420 0.9985; 0.2652 0.7448 0.5027; 0.5152 0.0078 0.0032; 0.5161 0.0054 0.5033; 0.5022 0.2368 0.2594; 0.4864 0.2415 0.7513; 0.5133 0.5095 0.9967; 0.5125 0.5116 0.4964; 0.4842 0.7432 0.2486; 0.4850 0.7412 0.7505; 0.7402 0.0065 0.2500; 0.7349 0.0078 0.7521; 0.7655 0.2424 0.0000; 0.7673 0.2419 0.5016; 0.7330 0.5109 0.2489; 0.7331 0.5083 0.7480; 0.7668 0.7391 0.9963; 0.7658 0.7423 0.5002", "O": "0.1418 0.1490 0.1260; 0.1164 0.1475 0.3746; 0.1328 0.1432 0.6228; 0.1196 0.1461 0.8680; 0.0752 0.4026 0.1741; 0.1771 0.4079 0.4408; 0.0646 0.4106 0.6845; 0.1862 0.4097 0.9329; 0.1280 0.6535 0.1233; 0.1137 0.6480 0.3790; 0.1351 0.6434 0.6263; 0.1154 0.6396 0.8742; 0.0691 0.9129 0.1952; 0.1873 0.9154 0.4344; 0.0663 0.9076 0.6767; 0.1864 0.9044 0.9214; 0.3850 0.1395 0.1265; 0.3705 0.1094 0.3758; 0.3858 0.1084 0.6253; 0.3663 0.1000 0.8739; 0.4171 0.3542 0.4044; 0.3169 0.3392 0.6793; 0.4271 0.3418 0.9294; 0.3842 0.6068 0.1247; 0.3696 0.6180 0.3805; 0.3839 0.6052 0.6268; 0.3654 0.6075 0.8744; 0.3212 0.8504 0.1730; 0.4334 0.8454 0.4274; 0.3199 0.8408 0.6783; 0.4368 0.8396 0.9305; 0.6392 0.1421 0.1287; 0.6203 0.1404 0.3809; 0.6360 0.1438 0.6290; 0.6122 0.1429 0.8795; 0.5556 0.4072 0.1735; 0.6731 0.4021 0.4212; 0.5651 0.4065 0.6723; 0.6788 0.4068 0.9246; 0.6328 0.6433 0.1246; 0.6153 0.6438 0.3743; 0.6327 0.6424 0.6232; 0.6166 0.6433 0.8734; 0.5661 0.9143 0.1830; 0.6842 0.9082 0.4296; 0.5669 0.9086 0.6800; 0.6815 0.9104 0.9323; 0.8821 0.1126 0.1303; 0.8668 0.1067 0.3777; 0.8848 0.1060 0.6254; 0.8607 0.1111 0.8732; 0.8153 0.3459 0.1781; 0.9290 0.3436 0.4275; 0.8170 0.3426 0.6764; 0.9339 0.3395 0.9307; 0.8826 0.6050 0.1247; 0.8634 0.6059 0.3746; 0.8830 0.6070 0.6255; 0.8645 0.5992 0.8741; 0.8186 0.8416 0.1752; 0.9325 0.8407 0.4303; 0.8151 0.8404 0.6796; 0.9286 0.8310 0.9245"}}, "run_times": ["one phase's search with PET-MAD, and its r²SCAN+rVV10 relaxations in our DFT code, 20 runs (95 atoms): 417 to 2,930 s each on 8 vCPUs (AMD EPYC).", "tighter r²SCAN+rVV10 relaxations of the phases in our DFT code, 12 runs (95 atoms): 44 to 167 s each on 8 vCPUs (AMD EPYC, Intel Xeon).", "r²SCAN+rVV10 single points in our DFT code, with a search for lower electronic states and Bader charges (95 atoms): 1,459 s on 16 vCPUs (Intel Xeon).", "the phases, bands and saddle relaxed again in r²SCAN, in our DFT code, with steps from PET-MAD (95 atoms): 1,713 s on 8 vCPUs (AMD EPYC).", "tighter r²SCAN relaxations of the phases in our DFT code (95 atoms): 314 s on 8 vCPUs (Intel Xeon).", "r²SCAN single points in our DFT code, with a search for lower electronic states (95 atoms): 439 s on 16 vCPUs (AMD EPYC).", "the phases, bands and saddle relaxed again in PBEsol, in our DFT code, with steps from PET-MAD (95 atoms): 1,054 s on 8 vCPUs (AMD EPYC).", "tighter PBEsol relaxations of the phases in our DFT code (95 atoms): 196 s on 8 vCPUs (AMD EPYC).", "PBEsol single points in our DFT code, with a search for lower electronic states (95 atoms): 206 s on 16 vCPUs (AMD EPYC).", "the phases, bands and saddle relaxed again in LDA, in our DFT code, with steps from PET-MAD (95 atoms): 1,429 s on 8 vCPUs (AMD EPYC).", "tighter LDA relaxations of the phases in our DFT code (95 atoms): 123 s on 8 vCPUs (AMD EPYC).", "LDA single points in our DFT code, with a search for lower electronic states (95 atoms): 221 s on 16 vCPUs (AMD EPYC).", "HSE06 single points in our DFT code, with a search for lower electronic states (95 atoms): 59 s on one H200.", "r²SCAN+rVV10 single points in our DFT code, with a search for lower electronic states, 2 runs (95 atoms): 114 to 162 s each on 16 vCPUs (AMD EPYC)."]}